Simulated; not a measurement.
{"formula": "Ac2AgPuO8", "space_group": "P-1", "property": "magnetic ground state among collinear orders", "method": {"name": "r²SCAN", "program": "dft", "known_error": "On compounds of Ce, Yb and the actinides in our tests, it told rightly whether a magnet has a net moment or is an antiferromagnet in 29 of 41, and gave moments to 30 of 43 that have no magnetic order."}, "notes": ["The moments are spins alone, and a site's is that within a sphere whose radius is about 0.4 of its atom's shortest bond.", "A label such as O2 counts that element's sites, in the structure's order.", "The values with spin–orbit coupling rest on a further run, with no atom moved and the spins started along c. All the others leave it out. A small change in an actinide's spin doesn't show that the coupling matters little.", "A partly filled 5f shell has several states in r²SCAN, and a calculation can end in one that is up to 0.1 eV per atom above the lowest, with another gap and another ranking of the magnetic orders.", "The moments on plutonium are the spins alone, without the orbital moment, which opposes the spin and is usually as large or larger. The real moments on plutonium, and their order, may be quite different, or they may vanish.", "r²SCAN puts the filled 5f levels of plutonium too high and the empty ones too low, so the real gap may be much wider than r²SCAN's, as it was by 1.5 to 2 eV in our tests of three dioxides."], "caution": "Some of these results are doubtful; see the notes after them.", "structure": {"cell": {"a": 4.621, "b": 5.386, "c": 7.84, "alpha": 80.18, "beta": 85.26, "gamma": 81.03}, "sites": [["Ag", "1a", 0, 0, 0], ["Ac", "2i", 0.4562, 0.4289, 0.7664], ["Pu", "1b", 0, 0, 0.5], ["O", "2i", 0.0234, 0.1784, 0.7504], ["O", "2i", 0.1098, 0.2754, 0.3452], ["O", "2i", 0.3414, 0.7458, 0.9548], ["O", "2i", 0.3782, 0.7915, 0.4976]], "relaxed_in": "r²SCAN", "starting_structure": "a calculated one from the Alexandria database"}, "values": {"magnetic_order": "ferromagnetic", "kind_of_order_is_decided_in_this_method": false, "net_moment_μB_per_formula_unit": 1.0, "magnetisation_T": 0.061, "site_moments_μB": {"Pu": 1.01, "O2": -0.05, "O4": -0.06}, "with_spin_orbit": {"sizes_of_spin_moments_μB": {"Pu": 0.93}, "net_spin_moment_μB_per_formula_unit": 0.94}, "without_it_on_the_same_k_points": {"sizes_of_spin_moments_μB": {"Pu": 1.01}, "net_spin_moment_μB_per_formula_unit": 1.0}, "list_of_orders": [{"order": "spins opposed in none of the Pu–Pu pairs at 4.62 Å, all at 5.39 Å and none at 7.84 Å", "energy_meV_per_magnetic_atom": -0.1}, {"order": "parallel spins", "energy_meV_per_magnetic_atom": 0}, {"order": "spins opposed in none of the Pu–Pu pairs at 4.62 Å, all at 5.39 Å and all at 7.84 Å", "energy_meV_per_magnetic_atom": 0.1}, {"order": "spins opposed in none of the Pu–Pu pairs at 4.62 Å, none at 5.39 Å and all at 7.84 Å", "energy_meV_per_magnetic_atom": 0.2}, {"order": "spins opposed in all of the Pu–Pu pairs at 4.62 Å, all at 5.39 Å and none at 7.84 Å", "energy_meV_per_magnetic_atom": 0.8}]}, "ground_state": {"method": "r²SCAN", "program": "dft", "energy_above_hull_meV_per_atom": 62}, "notes_on_the_results": {"notes": ["By their coarse meshes of k-points, the list's energies can be several meV off.", "The magnetic order is undecided, since the lowest states are too close to rank with confidence. One of them has opposed spins and no net moment, and the values are for another.", "No state is clearly lower than this one, of those found from nine collinear starts. The list's distances and energies, per Pu, are from rougher runs with fewer k-points, on the structure relaxed from parallel spins. With the full k-points, and relaxed only where that promised a gain, the best other state lies 0.1 meV per Pu lower. That is so slight that parallel spins are shown by convention. The gap depends on the order: in r²SCAN and on the same k-points, another state, with opposed spins and no net moment, has a gap that is 0.07 eV wider. The list leaves out further states, from +0.9 up."]}}